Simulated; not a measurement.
{"step": "CuCl* → Cu* + Cl*", "covered_by": "Al*, 4 in the cell, or 2.7 a nm²", "face": "θ-CuAl₂(001)", "about": "Part of a network of reactions for the thermal atomic layer deposition of CuAl2 on itself. The slab was cut from the crystal at rev-vdW-DF2's lattice (a = 6.044, c = 4.870 Å), and is 7.1 Å thick, with its lowest 55% of atoms held and Al outermost. In rev-vdW-DF2 it had the lowest surface energy of 29 endings of 9 low-index faces that aren't polar, each in its smallest cell, at chemical potentials midway between those of the film's equilibria with its two neighbouring solids. In rev-vdW-DF2's tests of this slab with Cl, CO and an adatom, a finer k-mesh than the energies' moved an energy of adsorption by up to 0.07 eV (5.8%), a wider cell (where the site was the same) by 0.02 eV (1.8%), and more held layers by 0.10 eV (8.0%), where the percentages are of those energies' mean size. The film is taken to be this form of the crystal, though it may grow in another, or be amorphous.", "method": "Plane-wave PAW DFT in our DFT code. rev-vdW-DF2 made the structures and vibrations, from starts that learned potentials proposed, and r²SCAN+rVV10, optB88-vdW and RPBE are single points on those structures. optB88-vdW is close kin to rev-vdW-DF2, so their agreement shows little. RPBE has no dispersion, so it binds large fragments too weakly, to the slab and to each other. A star marks what is adsorbed. Energies are electronic, with no zero-point energy unless they say so. PET-MAD ran with D3 dispersion. The slab is Al64Cu24, with its lowest 48 atoms held, in a cell of 1.46 nm² by 25 Å, with a dipole correction. Its k-mesh is 3×3 for structures and 3×3 for energies, which are extrapolated from a Gaussian smearing of 0.2 eV. Each energy had a search for lower electronic states. rev-vdW-DF2's also tested for a magnet, and the other methods have spin only where it found one. In a bond or a structure the slab's atoms are marked (s) and the layer's (l), and z is from the slab's highest atom under the layer alone. Atoms count as bonded within 1.22 times the sum of their covalent radii plus 0.1 Å, and hollows of different stacking aren't told apart. Wavenumbers are with the slab held still, so by the reduced mass the stretch of a bond to one of its atoms is too low, by up to about half where that atom is much the lighter. The layer is held still too, so the stretch of a heavy atom's bond to one of its light atoms can be several times too low. The layer serves as the surface. Its atoms stay near their places in the lowest arrangement found in which all touch the slab, and none of the slab's moves by over about 1.8 Å. Each energy is taken against that layer alone. Whatever the equation names is added to the whole layer. Whether such a layer would form, or last at a process's temperature, isn't tested here. Each reactant and product is at its lowest found, in a cell of its own with the whole layer.", "the_layer_alone_in_rev-vdW-DF2": {"copies_by_their_bonds": {"Al to 4 Al and 1 Cu": 3, "Al to 3 Al": 1}, "contacts_of_bonding_length_between_copies": {"Al–Al": 2}}, "search": "The learned potential PET-MAD began 18 scans and 40 guesses with the bonds half made, and refined the lowest. DFT tried 3 of its lowest paths, and a lower one may exist. Moves between sites are taken to be faster than the step.", "known_errors": ["Against 15 barriers of small molecules on Ru, Rh, Ir and NiAl, derived from measurements (three are those of functionals that match molecular beams, one of them RPBE), the mean absolute error was 0.41 eV (46% of the mean size) in rev-vdW-DF2, 0.50 (55%) in r²SCAN+rVV10, 0.35 (39%) in optB88-vdW and 0.16 (18%) in RPBE. On average rev-vdW-DF2 put the 7 from the gas 0.56 eV (77%) too low, the 5 splittings on the surface 0.29 eV (31%) too low and the 3 recombinations 0.28 eV (22%) too high. In rev-vdW-DF2, 29 differences between them of over 0.2 eV (0.87 on average) were 58% off, and 86% had the right sign. So rev-vdW-DF2 missed our pass mark (0.2 eV and 25%, with differences under 50% off and 85% right in sign). RPBE met it. Trends between faces are barely tested. No measured case had a halogen, a precursor or a large ligand, or was on Mo or a silicide.", "In all 26 whole reactions that were checked against tabulated enthalpies (of metal halides, carbonyls and RuO₄), all four methods put the way from the gaseous precursor to the film too far uphill, by a mean 1.6 to 1.9 eV a molecule (47% to 57% of the mean size). Their spread doesn't show this error, and how it's shared among the steps is unknown.", "That check is of clean faces. Among spectators only two values were checked, water's binding among O on Ru and CO's barrier to burning among O on Rh (with 0.44 of a layer, against the measured 0.5), and the mean absolute error was 0.18 eV (20% of the mean size) in rev-vdW-DF2, 0.33 (37%) in r²SCAN+rVV10, 0.18 (21%) in optB88-vdW and 0.27 (30%) in RPBE. These are too few for a pass.", "A lower arrangement may exist. A fragment that is no step's reactant has seldom had such a start.", "Of 161 random states and tops on covered faces, a search twice as long from another seed found one lower by over 0.1 eV for 29 (18%), by 1.12 eV at most, and only a higher one for 25. It found one for 1 of the 2 that had none.", "In 14 random cases with no spin in the narrower cells, VASP's r²SCAN+rVV10 gave the saddles' heights over their two ends within 0.008 eV of this program's on average (1.0% of their mean size), and 0.04 eV at worst."], "outcome": "The top is a saddle that was converged on DFT's forces, with a negative curvature along its mode. DFT relaxations from its two sides gave the structures before and after it. Those could stop at 0.05 eV/Å, so either may be a shelf and no true minimum.", "top_above_the_reactants_eV": {"covered": {"rev-vdW-DF2": 0.06, "r²SCAN+rVV10": 0.08, "optB88-vdW": 0.04, "RPBE": 0.01, "range": "0.07 eV, of values near zero (0.04 eV without RPBE)"}}, "top_above_the_free_molecule_eV": {"covered": {"rev-vdW-DF2": -3.8, "r²SCAN+rVV10": -4.35, "optB88-vdW": -3.82, "RPBE": -3.22, "range": "1.13 eV, 30% of their mean size (0.55 eV without RPBE)", "signs": "agree"}}, "top_above_the_products_eV": {"covered": {"rev-vdW-DF2": 0.4, "r²SCAN+rVV10": 0.48, "optB88-vdW": 0.37, "RPBE": 0.43, "range": "0.11 eV, 26% of their mean size (0.11 eV without RPBE)"}}, "reaction_energy_eV": {"covered": {"rev-vdW-DF2": -0.34, "r²SCAN+rVV10": -0.4, "optB88-vdW": -0.34, "RPBE": -0.42, "range": "0.08 eV, 21% of their mean size (0.06 eV without RPBE)", "signs": "agree"}}, "rates": {"about": "By transition-state theory, at kT/h over the highest in free energy of the top and the two sides, with no tunnelling, diffusion or count of equivalent paths. Where two fragments meet, a constant is per site, and is to be multiplied by both coverages. The adsorbate's atoms vibrate harmonically on a rigid slab, with imaginary modes and those under 50 cm⁻¹ raised to that, which understates the entropy of what is loosely bound. They leave out the layer's own vibrations and the entropy of its arrangements.", "°C": [200, 300, 400], "forward": {"rev-vdW-DF2_zero_point_change_to_the_top_eV": 0.0, "rev-vdW-DF2_prefactor_over_the_top_at_300_°C_per_s": "2.5e+12", "log10_rate_constant_per_s": {"rev-vdW-DF2": [11.8, 11.9, 12.0], "r²SCAN+rVV10": [11.6, 11.7, 11.8], "optB88-vdW": [12.1, 12.1, 12.2], "RPBE": [12.3, 12.3, 12.3], "range": [0.7, 0.6, 0.5], "range_without_RPBE": [0.5, 0.4, 0.4]}}, "backward": {"rev-vdW-DF2_zero_point_change_to_the_top_eV": 0.0, "rev-vdW-DF2_prefactor_over_the_top_at_300_°C_per_s": "1.3e+12", "log10_rate_constant_per_s": {"rev-vdW-DF2": [7.9, 8.6, 9.2], "r²SCAN+rVV10": [7.0, 7.9, 8.5], "optB88-vdW": [8.2, 8.9, 9.4], "RPBE": [7.5, 8.3, 8.9], "range": [1.2, 1.0, 0.9], "range_without_RPBE": [1.2, 1.0, 0.9]}}, "from_the_gas": {"about": "Of an ideal gas that is trapped at every collision, and then either leaves or takes this step, on 15 sites a nm².", "collisions_per_site_and_s_at_10_Pa": [8100.0, 7400.0, 6800.0], "log10_chance_per_collision": {"rev-vdW-DF2": [0.0, 0.0, 0.0], "r²SCAN+rVV10": [0.0, 0.0, 0.0], "optB88-vdW": [0.0, 0.0, 0.0], "RPBE": [0.0, 0.0, 0.0], "range": [0.0, 0.0, 0.0], "range_without_RPBE": [0.0, 0.0, 0.0]}}}, "in_rev-vdW-DF2": {"apart": {"CuCl*": "Cu to 5 Al; Cl to 1 Al", "Cu*": "Cu to 5 Al", "Cl*": "Cl to 1 Al"}, "along_the_path": {"before": {"eV_against_the_top_on_the_structures_mesh": -0.06, "parting_Cu1–Cl2_Å": 2.44, "bonded": "Cu to 5 Al; Cl to 1 Al"}, "top": {"eV_against_the_top_on_the_structures_mesh": 0.0, "parting_Cu1–Cl2_Å": 3.19, "bonded": "Cu to 5 Al; Cl to 1 Al"}, "after": {"eV_against_the_top_on_the_structures_mesh": -0.14, "parting_Cu1–Cl2_Å": 3.98, "bonded": "Cu to 6 Al and 2 Cu; Cl to 1 Al"}}, "at_the_top": {"bonds_to_the_slab_Å": {"Cu1–Al(s)": [2.42, 2.43, 2.46], "Cu1–Al(l)": [2.44, 2.5], "Cl2–Al(l)": [2.16]}, "bader_charge_e": -2.3, "bader_charges_e": {"Cu1": -1.5, "Cl2": -0.8}, "work_function_eV": {"the_layer_alone": 4.35, "with_it": 4.7}, "wavenumbers_cm-1": "24 58 123 136 176 302", "structure_Å": "Cu1 0.00 0.00 1.36; Cl2 1.08 -1.24 4.09; Al(s) -1.39 1.34 -0.11; Al(s) -0.30 -2.01 -0.01; Al(s) 1.91 0.16 -0.11; Al(l) 0.78 2.31 1.42; Al(l) 1.62 -1.77 2.07"}}, "notes": ["On the clean face's lowest proposed path DFT found no saddle, as it only falls towards the products, so there is no top to compare."], "doubts": ["Some of these results are doubtful; see the notes after them."], "notes_on_the_results": {"doubts": ["CuCl* moves an atom of the slab or the layer by 0.8 Å, so it doesn't simply lie on the face as that was cut.", "In rev-vdW-DF2 3 of 5 starts of CuCl* didn't stay as they were. The lowest of those became Cu* + Cl*, 0.01 eV below the given state, which may be short-lived.", "Cu* on the clean face moves distant atoms of the slab by up to 0.63 Å, so its energy may include a change of the face itself.", "On a rigid slab the saddle has no imaginary mode, so its lowest one is left out of the rates."]}, "run_times": ["a search for a fragment's layers with the learned potential PET-MAD (116 atoms): 3,541 s on 16 vCPUs (AMD EPYC).", "anneals by molecular dynamics, and relaxations with a learned potential, and not DFT (92 atoms): 123 s on one shared H100.", "relaxations with a learned potential, and not DFT (92 atoms): 1 s on one shared H100.", "rev-vdW-DF2 relaxation of a slab in our DFT code, 5 runs (92 atoms): 60 to 107 s each on 16 vCPUs (AMD EPYC).", "rev-vdW-DF2 single point on a slab in our DFT code, with a search for lower electronic states, 4 runs (92 to 94 atoms): 127 to 392 s each on 16 vCPUs (AMD EPYC, Intel Xeon).", "a search for a fragment's poses with the learned potential PET-MAD (94 atoms): 395 s on 16 vCPUs (AMD EPYC).", "a search for a step's saddles with the learned potential PET-MAD (94 atoms): 412 s on 16 vCPUs (Intel Xeon).", "rev-vdW-DF2 search for a saddle and its ends in our DFT code, with the learned potential PET-MAD choosing the steps (94 atoms): 2,360 s on 16 vCPUs (Intel Xeon).", "r²SCAN+rVV10 single point on a slab in our DFT code, with a search for lower electronic states, 2 runs (92 to 94 atoms): 171 to 270 s each on 16 vCPUs (AMD EPYC, Intel Xeon).", "optB88-vdW single point on a slab in our DFT code, with a search for lower electronic states, 2 runs (92 to 94 atoms): 39 to 66 s each on 16 vCPUs (AMD EPYC, Intel Xeon).", "RPBE single point on a slab in our DFT code, with a search for lower electronic states, 2 runs (92 to 94 atoms): 54 to 105 s each on 16 vCPUs (Intel Xeon).", "rev-vdW-DF2 force constants of an adsorbate by finite differences in our DFT code (94 atoms): 318 s on 16 vCPUs (AMD EPYC)."]}